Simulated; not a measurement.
{"formula": "BaCa2Si3O9", "space_group": "P-1", "property": "point defect", "of": {"defect": "F on O's site", "site": ["O", "2i", 0.4001, 0.1134, 0.2328]}, "method": {"name": "HSE06 supercell at one k-point, with the atoms held where r²SCAN left them after a search in PBEsol, and corrected for its size", "program": "VASP 6.6.1, with our DFT code for the band gap and the permittivities, and pydefect 0.10.1 for the correction"}, "notes": ["Only the nearest neighbours are listed, so longer bonds may be left out.", "The remaining notes are on the crystal's structure and ground state.", "The gap in r²SCAN is typically 20 to 30% too narrow, by our tests."], "caution": "Some of these results are doubtful; see the notes after them.", "values": {"host_band_gap_eV": 6.51, "stable_charges": [1, -1], "transition_levels": [{"charges": "+1/-1", "above_valence_band_eV": 4.89, "below_conduction_band_eV": 1.62}]}, "structure": {"cell": {"a": 6.693, "b": 6.759, "c": 9.622, "alpha": 88.28, "beta": 69.79, "gamma": 77.73}, "sites": [["Ba", "2i", 0.1691, 0.4515, 0.1514], ["Ca", "2i", 0.2261, 0.9379, 0.8277], ["Ca", "2i", 0.2749, 0.2208, 0.4891], ["Si", "2i", 0.2306, 0.7351, 0.4809], ["Si", "2i", 0.2917, 0.9413, 0.1951], ["Si", "2i", 0.3766, 0.4036, 0.7764], ["O", "2i", 0.0385, 0.6407, 0.5866], ["O", "2i", 0.138, 0.8618, 0.3548], ["O", "2i", 0.1534, 0.0087, 0.0892], ["O", "2i", 0.2275, 0.601, 0.8755], ["O", "2i", 0.2337, 0.2669, 0.7366], ["O", "2i", 0.337, 0.8729, 0.5557], ["O", "2i", 0.4001, 0.1134, 0.2328], ["O", "2i", 0.4252, 0.5454, 0.3722], ["O", "2i", 0.4826, 0.7298, 0.1242]], "relaxed_in": "r²SCAN", "starting_structure": "a measured one from the Crystallography Open Database"}, "ground_state": {"method": "r²SCAN", "program": "our DFT code", "energy_above_hull_meV_per_atom": 0, "magnetic_order": "none"}, "notes_on_the_results": {"notes": ["Charges from +1 to −1 were calculated, in a supercell of 90 atoms whose images lie 10.5 Å apart. There, at one mean-value k-point, away from Γ, VASP relaxed twelve defect structures with PBEsol, and then, with r²SCAN, the best at each charge that the defect held. A relaxation stops, often at its first step in the second functional, once it is predicted to gain under 4 meV more in the first or 8 meV in the second, and that gain is counted. One that runs out of steps may have up to 50 meV left. The size correction (after Kumagai and Oba) uses a static permittivity of 8.8 to 12.1 by axis. Of three sites it is on the one that is lowest at a charge of +1, by 0.09 and 0.94 eV in PBEsol. Its other charges were started only there, and on another site its levels may differ. Of the nine sites that O has, only three were calculated.", "VASP then ran HSE06 on three of the defect's structures and on the perfect cell, with the atoms held. Those are the states that were stable in r²SCAN or might become so, and the hybrid hasn't tested any other charge. The valence-band top is the perfect cell's highest level, moved by r²SCAN's step from its k-point to the true top, and the gap of 6.5 eV is HSE06's by our DFT code.", "As the Fermi level rises through the gap, the defect's charge goes from +1 to −1. (+1/−1) lies 4.89 eV above the valence-band top and 1.62 eV below the conduction-band bottom. It takes more than one electron at once (negative U), and there the charge 0 lies 0.51 eV higher.", "Counting from the valence-band top, the study from r²SCAN's energies, in the same gap, has (+1/−1) at 4.88 eV.", "At a charge of +1, it has 1 Si at 1.67 Å and 1 Ca at 2.42 Å, where O had 1 Si at 1.61 Å and 2 Ca at 2.31 to 2.39 Å (of which 1 Ca is now 2.62 Å away). At a charge of −1, it has 2 Ca at 2.17 to 2.21 Å and 1 Ba at 2.51 Å, where O had 1 Si at 1.61 Å and 2 Ca at 2.31 to 2.39 Å (of which 1 Si is now 3.02 Å away), and lies 0.6 Å off the site, and one Si atom has moved 0.8 Å away from the defect's site.", "HSE06 often makes so wide a gap too narrow, by a few tenths of an eV or, in the widest, by over 2 eV, so levels may lie further from one edge or both than is given, and one just inside the true gap may be missed."], "on_the_method": {"known_error": "Twenty donors' levels were 0.13 eV from measured ones on average, but the eight deeper than 0.1 eV were 0.3 off and the worst 1.2."}}, "run_times": {"this_property": ["Our DFT code, r²SCAN single point (30 atoms, 24 k-points): 13 s on 4 vCPUs (AMD EPYC).", "Our DFT code, HSE06 single point with band energies (30 atoms, 18 k-points, bands at 3 k-points): 3.0 min on 16 vCPUs (AMD EPYC).", "Our DFT code, r²SCAN single point with band energies (30 atoms, 60 k-points, bands at 4 k-points): 13 s on 16 vCPUs (AMD EPYC).", "Our DFT code, r²SCAN DFPT Γ-point phonons, permittivity and Born charges with their ground state (30 atoms, 24 k-points, further k-points of its own for the field's response): 80 s on 16 vCPUs (AMD EPYC).", "pydefect, finite-size charge corrections, 13 runs: 2 to 3 s each on 4 vCPUs (AMD EPYC), summing to 29 s.", "Its runs, timed or not, include those on the perfect crystal, and the semilocal search for the defect's structures."]}}